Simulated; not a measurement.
{"formula": "ScZr2Ir4Zn", "space_group": "R-3m", "property": "magnetic ground state among collinear orders", "method": {"name": "r²SCAN", "program": "dft", "known_error": "On metals with no moment on V to Ni or in an f shell in our tests, it told rightly whether a magnet has a net moment or is an antiferromagnet in 4 of 7, gave moments to 7 of 18 that have no magnetic order, and made weak magnets' moments several times too large. Its competing phases and elements may have used any of our builds. Put on one zero, their energies agreed within 0.13 meV per atom in nine of ten, but about one magnetic run in fifty ended in another state."}, "notes": ["The moments are spins alone, and a site's is that within a sphere whose radius is about 0.4 of its atom's shortest bond.", "A label such as Ir1 counts that element's sites, in the structure's order.", "The values with spin–orbit coupling rest on a further run, with no atom moved and the spins started along c. All the others leave it out.", "The polarisation is averaged over about 0.1 eV."], "caution": "Some of these results are doubtful; see the notes after them.", "structure": {"cell": {"a": 4.536, "c": 22.272}, "sites": [["Sc", "3a", 0, 0, 0], ["Zr", "6c", 0, 0, 0.2456], ["Ir", "6c", 0, 0, 0.123], ["Ir", "6c", 0, 0, 0.3739], ["Zn", "3b", 0, 0, 0.5]], "relaxed_in": "r²SCAN", "starting_structure": "a calculated one from the Alexandria database"}, "values": {"magnetic_order": "ferromagnetic", "kind_of_order_is_decided_in_this_method": true, "net_moment_μB_per_formula_unit": 0.9, "magnetisation_T": 0.079, "site_moments_μB": {"Ir1": 0.25, "Ir2": 0.28}, "spin_polarisation_at_fermi_level_percent": 64, "with_spin_orbit": {"sizes_of_spin_moments_μB": {"Ir": 0.21}, "net_spin_moment_μB_per_formula_unit": 0.72}, "without_it_on_the_same_k_points": {"sizes_of_spin_moments_μB": {"Ir": 0.25}, "net_spin_moment_μB_per_formula_unit": 0.84}, "list_of_orders": [{"order": "parallel spins", "energy_meV_per_magnetic_atom": 0}, {"order": "no moments", "energy_meV_per_magnetic_atom": 3.4}]}, "ground_state": {"method": "r²SCAN", "program": "dft", "energy_above_hull_meV_per_atom": 49}, "notes_on_the_results": {"notes": ["By their coarse meshes of k-points, the list's energies can be several meV off.", "DFT often gives a metal weak moments that the real one lacks, so this one's may not be real.", "This is the lowest state found from seven collinear starts. The list's distances and energies, per Ir, are from rougher runs with fewer k-points, on the structure relaxed from parallel spins. With the full k-points, and relaxed only where that promised a gain, the best other state lies 4.5 meV per Ir higher.", "Spin–orbit coupling takes the ground state's density of states at the Fermi level from 0.44 to 0.54 per eV per atom."]}}